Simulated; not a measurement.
{"formula": "LiCa4B3N6", "space_group": "Im-3m", "property": "band gap under pressure", "method": {"name": "r²SCAN, from cells of slightly less and more volume with the shape and atoms relaxed, at 0 K", "program": "dft", "known_error": "In our tests of r²SCAN on nine mostly stiff crystals without moments, the gap's dE/d ln V was on average 1.0 eV from the measured one and its dE/dP 7 meV per GPa, though a soft crystal's error per GPa can be many times that."}, "notes": ["The remaining notes are on the crystal's structure and ground state.", "The gap in r²SCAN is typically 20 to 30% too narrow, by our tests."], "values": {"gap_slope_with_pressure_meV_per_GPa": 31.7, "gap_slope_with_log_volume_eV": -2.9, "least_direct_gap_slope_with_log_volume_eV": -4.55, "hydrostatic_bulk_modulus_GPa": 91.5}, "structure": {"cell": {"a": 7.085}, "sites": [["Li", "2a", 0, 0, 0], ["Ca", "8c", 0.25, 0.25, 0.25], ["B", "6b", 0, 0.5, 0.5], ["N", "12e", 0.312, 0, 0]], "relaxed_in": "r²SCAN", "starting_structure": "a measured one from the Crystallography Open Database"}, "ground_state": {"method": "r²SCAN", "program": "dft", "energy_above_hull_meV_per_atom": 0, "band_gap_eV": 2.73, "magnetic_order": "none"}, "notes_on_the_results": {"notes": ["With 2% less and more volume (steps of 0.02 in ln V), and the shape and atoms relaxed, the pressure changes by +1.91 and −1.75 GPa, which is a bulk modulus of 91.5 GPa.", "The r²SCAN gap changes by +58 meV when squeezed and by −58 meV when stretched, so dE/d ln V is −2.90 eV and dE/dP is 31.7 meV per GPa.", "The least direct gap changes by +92 meV when squeezed and by −90 meV when stretched, so its dE/d ln V is −4.55 eV and its dE/dP is 49.7 meV per GPa."]}, "run_times": {"this_property": ["r²SCAN relaxation in a fixed cell, 3 runs (14 atoms, 6×6×6 k-mesh): from 9 s (1 step) to 14 s (3 steps) on 4 vCPUs (AMD EPYC), summing to 35 s.", "r²SCAN single point with band energies, 3 runs (14 atoms, 4×4×4 k-mesh, bands at 22 k-points): 8 to 9 s each on 4 vCPUs (AMD EPYC), summing to 26 s.", "Together these used 4.1 vCPU-minutes."]}}